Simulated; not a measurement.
{"title": "Electromigration: the electrons' wind on dissolved Mo as it jumps into a vacancy of Rh", "method": "Plane-wave PAW DFT, at 570 eV with a Fermi–Dirac smearing of 0.1 eV and no spin–orbit coupling, in a cell of 64 sites at the cold lattice. r²SCAN relaxed this named jump's ends, from shaken starts, and its path, by a nudged elastic band of five images, and searched its start and top for lower electronic states. Other routes through the crystal weren't searched here. On a spline through that band, and with no further relaxation, 9 images (half of them by symmetry) gave self-consistent Hamiltonians on 5×5×5 k-points, which the program projected on s, p and d orbitals on 2×2×2. The highest energy is that of a parabola through the top three. The wind is from our own script, and not from that program. It sets each Hamiltonian into the infinite crystal, solves for the scattered waves at the Fermi level (broadened by 0.06 eV) to all orders, fills them as a current would with one relaxation time for all, and sums their work on the atom and its yielding neighbours. Between images it interpolates the Hamiltonians by a cubic, and takes more points of that wherever the force peaks. PBEsol, RPBE and LAK take the same path, scaled to each one's own volume of the crystal, and start from the same spin state. This is a jump in the bulk, whereas atoms in a thin line mostly move along its boundaries and faces. LAK's energies aren't given.", "our tests": "From cells of 64 sites to ones of 108 or 125, r²SCAN's K changed by 1 to 11% for the own atoms of Al, Cu and Mo, by 9 µΩ·cm (over half of a value near zero) for Rh's, and by 40% for Ni in NiAl. From about 100 sites to twice as many, it changed by 7% for that jump and by 4% for one of Al in CuAl2. Twice as many images changed it by 2% or less for Mn in Cu and Nb in Al3Nb, by 3 and 12 µΩ·cm (17% and nearly all, of values near zero) for Ir in IrAl and Rh in RhSi, and by 6 to 48% for Co in Cu, Rh, Ir, W and Co2Si, whose electronic state seems to switch on the way. A band of 11 images changed it by at most 5% in five crooked jumps, and twice the broadening raised Mo's by 11%. On unrelaxed jumps in PBEsol, a rough second route through the program's own linear response gave the force at the top within about 15% in Cu and Al and 35% in Mo. The single relaxation time is untested, and matters most where electrons and holes nearly cancel.", "lab check": "This method missed its lab check. Against 14 firmly measured effective charges times resistivities, nearly all in noble or simple metals, the main method had the wrong sign in 1 (sodium, whose cold cell distorted), and erred by a factor of 1.7 on average, with a wrong sign counted as tenfold. Against 14 less certain ones it had the wrong sign in 4, and the factor was 3.3. In transition metals its sign was wrong in 3 of 4. Most measurements include the direct force, and laboratories differ severalfold. We found none for Ru, Mo, Rh, Ir, W or a compound.", "host": {"formula": "Rh", "structure": "fcc", "space group": "Fm-3m (225)", "a, b and c in r²SCAN, Å": [3.802, 3.802, 3.802]}, "jump": {"sites": "from the Rh site to another", "length, Å": 2.69, "in units of a, b and c": [0.0, 0.5, 0.5]}, "result": {"about": "K is the current's work over the whole jump, divided by the jump's length, the charge e and the current density. It's negative where the atom is pushed along the electrons' flow, towards the anode, and K over the metal's resistivity is the wind's part of this jump's effective charge Z*. The field's direct force isn't in it. An element's measured Z* combines all the jumps that carry it through the crystal, and a solute's also has the flow of vacancies around it.", "the wind's coefficient K, in µΩ·cm, for a current along the jump": {"r²SCAN": 136, "PBEsol": 142, "RPBE": 143, "LAK": 128}, "K with the Fermi level 0.05 eV lower and higher, in r²SCAN": [139, 133], "direction": "As calculated, with the current along the jump, the wind pushes it against the electrons' flow in each method, and their range is 11% of their mean. K's real sign may be the opposite, since this method often had the wrong sign against the few, uncertain measurements in transition metals.", "the size of its mean force at 10 MA/cm², in r²SCAN, eV/µm": 0.14, "the highest energy over the start, with no current, eV": {"r²SCAN": 2.18, "PBEsol": 2.21, "RPBE": 2.0}, "rates": {"about": "The common logarithm of (kT/h) exp(−E/kT), per second, for this jump once the vacancy is there, with the highest energy as E. The prefactor is assumed, so it may be a power of ten or two off. In our tests, larger cells changed such barriers by up to 7%, or by up to about 2.5 powers of ten at 105 °C.", "105 °C": {"r²SCAN": -16.2, "PBEsol": -16.6, "RPBE": -13.8}, "400 °C": {"r²SCAN": -3.2, "PBEsol": -3.4, "RPBE": -1.8}}}, "along the path, in r²SCAN": {"the atom's progress along the jump at each image, Å": [0.01, 0.31, 0.64, 0.99, 1.34, 1.7, 2.05, 2.37, 2.68], "energy at each image, eV": [0.0, 0.28, 0.92, 1.73, 2.18, 1.73, 0.92, 0.28, 0.0], "K in each stretch between images, µΩ·cm": [221, 166, 62, 114, 114, 62, 166, 222], "its nearest atoms in r²SCAN, Å": {"at the start": ["4 Rh at 2.65", "1 Rh at 2.66", "2 Rh at 2.67", "4 Rh at 2.68"], "at the top": ["4 Rh at 2.45", "4 Rh at 2.91"]}, "the whole defect's resistivity, µΩ·cm per at.%": {"by our script, with Ziman's formula, along the jump": {"at the start": 4.39, "at the middle image": 5.43}, "at the start, as a mean over directions": {"by that formula": 4.77, "by the program's own solver, in r²SCAN": 4.78}}}, "series": ["The electrons' wind on dissolved Mo in conductors for wiring", "The electrons' wind on atoms that jump 2.69 Å into a vacancy of Rh"], "structures, in r²SCAN": {"crystal": {"primitive vectors, Å": [[0.0, 1.9011, 1.9011], [1.9011, 0.0, 1.9011], [1.9011, 1.9011, 0.0]], "atoms, Å": ["Rh 0 0 0"], "supercell, in primitive vectors": [[4, 0, 0], [0, 4, 0], [0, 0, 4]]}, "the jump's two sites, Å": [[0.0, 0.0, 0.0], [0.0, 1.9011, 1.9011]], "the atom and its nearest at the start, from its first site": ["Mo 0 0.008 0.009", "Rh 1.866 0.026 1.887", "Rh 1.866 1.887 0.026", "Rh -1.865 0.027 1.888", "Rh -1.865 1.887 0.027", "Rh 0 -1.869 -1.869", "Rh 0 -1.874 1.896", "Rh 0 1.896 -1.874", "Rh 1.891 -1.885 0.004", "Rh -1.891 -1.884 0.005", "Rh -1.89 0.005 -1.884", "Rh 1.891 0.004 -1.884", "Rh 0 0.018 3.788", "Rh 0 3.788 0.018", "Rh -3.799 0.004 0.003", "Rh 3.799 0.003 0.003", "Rh 0 -3.802 0.002", "Rh 0 0.002 -3.802"], "the atom and its nearest at the top, from its first site": ["Mo 0 0.95 0.95", "Rh 2.033 1.915 -0.014", "Rh 2.033 -0.015 1.914", "Rh -2.033 1.916 -0.013", "Rh -2.033 -0.014 1.915", "Rh 0 1.847 -1.818", "Rh 0 0.054 3.719", "Rh -0.001 -1.819 1.847", "Rh 0.001 3.72 0.054", "Rh -1.887 -1.863 -0.007", "Rh -1.886 -0.007 -1.863", "Rh 1.887 3.764 1.908", "Rh 1.886 1.908 3.764", "Rh -1.887 1.909 3.765", "Rh -1.887 3.765 1.908", "Rh 1.887 -0.008 -1.864", "Rh 1.887 -1.863 -0.007", "Rh 0 -1.885 -1.885", "Rh 0 3.786 3.786"]}, "run_times": ["r²SCAN relaxation of the perfect crystal (1 atoms): 4 s on 8 vCPUs (AMD EPYC).", "r²SCAN relaxations and nudged elastic band in the DFT code (63 atoms): 2,924 s on 16 vCPUs (AMD EPYC).", "r²SCAN single points along a jump, with their models in local orbitals, in the DFT code (63 atoms): 2,082 s on 16 vCPUs (Intel Xeon).", "PBEsol stresses of the perfect crystal, for its volume, in the DFT code (1 atoms): 6 s on 8 vCPUs (AMD EPYC).", "PBEsol single points along a jump, with their models in local orbitals, in the DFT code (63 atoms): 2,330 s on 16 vCPUs (Intel Xeon).", "RPBE stresses of the perfect crystal, for its volume, in the DFT code (1 atoms): 6 s on 8 vCPUs (AMD EPYC).", "RPBE single points along a jump, with their models in local orbitals, in the DFT code (63 atoms): 1,329 s on 16 vCPUs (Intel Xeon).", "LAK stresses of the perfect crystal, for its volume, in the DFT code (1 atoms): 7 s on 8 vCPUs (AMD EPYC).", "LAK single points along a jump, with their models in local orbitals, in the DFT code (63 atoms): 743 s on 16 vCPUs (AMD EPYC).", "r²SCAN residual resistivity in the DFT code (63 atoms): 140 s on 16 vCPUs (AMD EPYC)."]}